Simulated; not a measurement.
{"formula": "LaScAg", "space_group": "P4/nmm", "property": "electric field gradients and quadrupole couplings", "method": {"name": "r²SCAN", "program": "dft", "known_error": "In our tests on 74 crystals, 83 quadrupole couplings of various elements lay typically 10% from the measured ones, and within 25% four times in five, though small ones can be far off."}, "notes": ["The gradients are for atoms at rest. Vzz is the tensor's principal value of largest size. A coupling is the size of eQVzz/h, for the isotope's tabulated quadrupole moment Q (Stone, IAEA, INDC(NDS)-0833, 2021)."], "caution": "Some of these results are doubtful; see the notes after them.", "values": {"sites": {"La": {"Vzz_1e21_V_per_m2": 0.37, "asymmetry": 0.0, "isotope": "139La", "quadrupole_coupling_size_MHz": 1.86, "highest_NQR_line_MHz": 0.398}, "Sc": {"Vzz_1e21_V_per_m2": 1.26, "asymmetry": 0.0, "Vzz_axis": "along c", "isotope": "45Sc", "quadrupole_coupling_size_MHz": 6.69, "highest_NQR_line_MHz": 1.43}, "Ag": {"Vzz_1e21_V_per_m2": 5.14, "asymmetry": 0.0}}}, "structure": {"origin_choice": 2, "cell": {"a": 4.772, "c": 7.167}, "sites": [["La", "2c", 0.25, 0.25, 0.379], ["Sc", "2a", 0.75, 0.25, 0], ["Ag", "2c", 0.25, 0.25, 0.7906]], "relaxed_in": "r²SCAN", "starting_structure": "a calculated one from the Alexandria database"}, "ground_state": {"method": "r²SCAN", "program": "dft", "energy_above_hull_meV_per_atom": 11, "magnetic_order": "none"}, "notes_on_the_results": {"notes": ["At La and Ag, a coarser mesh of k-points may change the gradient by up to a quarter, or by 0.04 × 10²¹ V/m² where it is small."]}, "run_times": {"this_property": ["r²SCAN single point with electric field gradients (6 atoms, 2,304 k-points): 11 s on 16 vCPUs (Intel Xeon).", "r²SCAN single point with electric field gradients (6 atoms, 1,210 k-points): 26 s on 4 vCPUs (AMD EPYC).", "Together these used 4.7 vCPU-minutes."]}}